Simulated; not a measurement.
{"formula": "C16H22Fe3N2O20P4", "space_group": "P-1", "property": "Bader charges", "method": {"name": "r²SCAN+rVV10, with Bader's analysis of the density", "program": "our DFT code", "known_error": "In our tests on over 100 crystals, our DFT code's and VASP's mean charges of an element differed by 0.01 e in the median, and by about 0.3 e at most, in perchlorates, where our DFT code's match a calculation with all the electrons."}, "notes": ["Sites are numbered by element in the order of the structure's list, and are given only where an element's atoms differ by 0.05 e or more.", "A Bader charge is not an oxidation state: in a salt it's usually smaller, and in an alloy it also counts how the atoms share the space.", "Our own script averages the atoms' charges, and gives any maximum of the density on a bond between two like atoms of a non-metal or metalloid to those atoms.", "Electrons between the atoms, as in an electride, count as an atom's unless the density has a maximum there.", "The remaining notes are on the crystal's structure and ground state.", "Without a U, r²SCAN+rVV10 can turn an insulating salt or complex with moments into a metal.", "r²SCAN+rVV10 can give a metal moments that are too large, or that the real one lacks, and can choose the wrong order."], "caution": "The crystal's structure or ground state is in some doubt; see the notes after the results.", "structure": {"cell": {"a": 8.831, "b": 8.831, "c": 9.977, "alpha": 102.29, "beta": 109.21, "gamma": 108.56}, "sites": [["N", "2i", 0.4518, 0.6782, 0.9998], ["H", "2i", 0.0101, 0.6579, 0.0719], ["H", "2i", 0.0444, 0.5265, 0.6305], ["H", "2i", 0.1006, 0.8555, 0.5138], ["H", "2i", 0.0878, 0.7879, 0.8632], ["H", "2i", 0.1161, 0.3011, 0.2271], ["H", "2i", 0.1257, 0.5942, 0.2148], ["H", "2i", 0.3035, 0.5114, 0.0728], ["H", "2i", 0.3332, 0.7496, 0.6743], ["H", "2i", 0.4031, 0.1574, 0.0775], ["H", "2i", 0.439, 0.2787, 0.8981], ["H", "2i", 0.485, 0.8762, 0.3905], ["Fe", "1a", 0, 0, 0], ["Fe", "2i", 0.2616, 0.2513, 0.5362], ["C", "2i", 0.0212, 0.6381, 0.1784], ["C", "2i", 0.0845, 0.8111, 0.3029], ["C", "2i", 0.1493, 0.4962, 0.8449], ["C", "2i", 0.162, 0.5681, 0.7343], ["C", "2i", 0.2994, 0.556, 0.979], ["C", "2i", 0.3217, 0.6934, 0.7592], ["C", "2i", 0.4272, 0.4874, 0.4253], ["C", "2i", 0.4676, 0.7475, 0.8948], ["P", "2i", 0.0834, 0.101, 0.7349], ["P", "2i", 0.2833, 0.9654, 0.3014], ["O", "2i", 0.0036, 0.0809, 0.3802], ["O", "2i", 0.0197, 0.2406, 0.1231], ["O", "2i", 0.1319, 0.7869, 0.4451], ["O", "2i", 0.1451, 0.112, 0.8989], ["O", "2i", 0.2298, 0.0152, 0.1645], ["O", "2i", 0.2421, 0.216, 0.716], ["O", "2i", 0.2699, 0.3974, 0.4029], ["O", "2i", 0.3795, 0.1131, 0.4541], ["O", "2i", 0.4047, 0.8713, 0.2896], ["O", "2i", 0.4711, 0.5547, 0.3385]], "relaxed_in": "r²SCAN+rVV10", "starting_structure": "a measured one from the Crystallography Open Database"}, "values": {"mean_charges_e": {"N": -1.35, "H": 0.35, "Fe": 1.54, "C": 0.26, "P": 3.61, "O": -1.4}, "charges_of_unlike_sites_e": {"H1": 0.08, "H2": 0.1, "H3": 0.63, "H4": 0.59, "H5": 0.65, "H6": 0.07, "H7": 0.16, "H8": 0.12, "H9": 0.21, "H10": 0.53, "H11": 0.67, "Fe1": 1.62, "Fe2": 1.5, "C1": 0.01, "C2": -0.61, "C3": 0.05, "C4": -0.05, "C5": 0.47, "C6": 0.0, "C7": 1.71, "C8": 0.46, "O1": -1.54, "O2": -1.22, "O3": -1.17, "O4": -1.53, "O5": -1.54, "O6": -1.51, "O7": -1.27, "O8": -1.52, "O9": -1.47, "O10": -1.24}, "mean_basin_volumes_Å3": {"N": 13.9, "H": 4.1, "Fe": 10.4, "C": 9.2, "P": 3.5, "O": 16.4}}, "ground_state": {"method": "r²SCAN+rVV10", "program": "our DFT code", "energy_above_hull_meV_per_atom": 190, "magnetic_order": "ferrimagnetic", "kind_of_order_is_decided_in_this_method": false}, "notes_on_the_results": {"notes": ["The remaining notes are on the crystal's structure and ground state.", "The magnetic order is undecided, since the lowest states are too close to rank with confidence.", "The ground state's Fermi level lies less than 0.1 eV above a gap of about 0.4 eV, with 1 electron between them for every 67 atoms."]}, "run_times": {"this_property": ["Our DFT code, r²SCAN+rVV10 single point with Bader charges (67 atoms, 180 k-points, spin-polarised): 12 min on 16 vCPUs (AMD EPYC)."]}}